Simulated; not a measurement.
{"formula": "LaPO4", "space_group": "P2_1/c", "property": "a first look at the mean thermal expansion and, from orthorhombic up, each axis's", "method": {"name": "quasi-harmonic phonons in a learned potential, starting from the crystal as relaxed in r²SCAN", "program": "the learned potential PET-OMat", "settings": {"potential": "PET-OMat"}, "run_in": "PET-OMat", "by_quantity": ["bulk modulus: PET-OMat, Reuss's bound at 300 K, on a structure that the potential relaxed and DFT didn't", "Grüneisen parameter: PET-OMat, quasi-harmonic to first order, on a structure that the potential relaxed and DFT didn't, at 300 K", "heat capacity: PET-OMat, quasi-harmonic to first order, at constant pressure, on a structure that the potential relaxed and DFT didn't, at 300 K", "linear thermal expansion: PET-OMat, quasi-harmonic to first order, on a structure that the potential relaxed and DFT didn't, at 300 K; a mean over directions", "mean linear thermal expansion: PET-OMat, quasi-harmonic to first order, on a structure that the potential relaxed and DFT didn't; a mean over directions"], "in_general": "The potential, not DFT, relaxes the crystal, whose phonons are calculated with it pulled and pushed. Grüneisen's relation gives the expansion, at the volume of 0 K. A potential's phonons can change erratically with strain. Which axis expands most is often wrong. The potential gives the forces and stresses. Our own scripts relax the crystal and take its compliance and force constants by finite differences, phonopy interpolates those, and the scripts sum over the modes.", "caveats": ["This first-order formula was chosen here over the full quasi-harmonic one because it matched measured expansions better, and this crystal may have been among those compared."]}, "structure": {"cell": {"a": 6.511, "b": 7.098, "c": 8.299, "beta": 126.42}, "sites": [["La", "4e", 0.1818, 0.16, 0.2826], ["P", "4e", 0.3078, 0.6637, 0.1953], ["O", "4e", 0.1172, 0.6694, 0.6194], ["O", "4e", 0.1959, 0.5078, 0.2507], ["O", "4e", 0.3292, 0.6074, 0.0264], ["O", "4e", 0.4187, 0.215, 0.1291]], "relaxed_in": "r²SCAN", "starting_structure": "a measured one from the Crystallography Open Database"}, "values": {"mean_linear_thermal_expansion_at_300_K_by_a_learned_potential_in_10⁻⁶/K": 9.8, "mean_linear_thermal_expansion_from_300_to_1000_K_by_a_learned_potential_in_10⁻⁶/K": 10.9, "mean_Grüneisen_parameter_at_300_K_by_a_learned_potential": 1.3, "thermal_pressure_coefficient_at_300_K_by_a_learned_potential_in_MPa/K": 2.84, "Reuss_bulk_modulus_at_300_K_by_a_learned_potential_in_GPa": "93.6 (and 100.9 at 0 K without vibrations)", "heat_capacity_at_constant_pressure_at_300_K_by_a_learned_potential_in_J/(K·mol_of_atoms)": 17.6, "thermal_expansion_along_a_at_300_K_by_a_learned_potential_in_10⁻⁶/K": null, "thermal_expansion_along_b_at_300_K_by_a_learned_potential_in_10⁻⁶/K": null, "thermal_expansion_along_c_at_300_K_by_a_learned_potential_in_10⁻⁶/K": null}, "notes_on_the_results": {"notes": ["Thermal expansion, quasi-harmonic to first order, in the learned potential PET-OMat, which learned PBE. The potential itself relaxed the crystal, to 13.13 Å³ per atom, and every value here is for that structure, which DFT didn't relax. The phonons are on a dense mesh, with the crystal pulled and pushed a little. This tool gives the axes only where the symmetry is clearly orthorhombic or higher. It leaves out electrons, spins, defects, melting and other changes of phase, and any anharmonicity beyond the modes' shift with strain.", "At 300 K the mean linear coefficient is 9.8 × 10⁻⁶/K. The mean coefficient is 6.0 at 100 K, 8.7 at 200 K, 10.3 at 400 K, 10.7 at 500 K, 11.1 at 700 K, 11.3 at 1000 K and 11.4 at 1300 K, and averages 10.9 from 300 to 1000 K. The modes and the stiffness are kept as at 0 K, so a real crystal's coefficient usually rises further when hot.", "At 300 K the coefficient is the mean Grüneisen parameter, 1.30, times the heat capacity, 2.18 J/(K cm³), over three times the bulk modulus, 97.0 GPa by Reuss's bound, all at the volume that zero-point motion gives at 0 K. The first two multiply to the thermal pressure coefficient, by which the pressure rises at fixed volume: 2.84 MPa/K.", "The lowest third of the modes, at 134 cm⁻¹ on average and with 46% of their kinetic energy on La, have a Grüneisen parameter of 1.75, and add 6.1 × 10⁻⁶/K to the mean coefficient. For the middle third (339 cm⁻¹, 85% on O) those are 1.12 and 3.2, and for the highest (833 cm⁻¹, 71% on O) 0.41 and 0.5.", "Zero-point motion changes the static crystal's volume by +0.68%, and warming to 300 K by a further +0.59%. That takes the bulk modulus from the static crystal's 100.9 GPa to 93.6. The heat capacity at 300 K is 17.4 J/(K·mol of atoms) at constant volume, and 17.6 at constant pressure."]}, "run_times": {"this_calculation": ["The learned potential PET-OMat, relaxation (24 atoms): 21 s on 4 vCPUs (AMD EPYC).", "The learned potential PET-OMat, relaxation, and quasi-harmonic phonons in supercells (24-atom unit cell): 4.4 min on 4 vCPUs (AMD EPYC).", "Together these used 19 vCPU-minutes."]}}